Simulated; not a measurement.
{"reaction": "HfCpBr3 → HfCpBr2 + Br", "what": "Loss of Br from tribromo(cyclopentadienyl)hafnium as a radical, in the gas", "ligands": {"Cp": "cyclopentadienyl"}, "about": "Each species is calculated as one uncharged molecule in vacuum, in its lowest form found, whatever its form in a real solid, liquid or vapour. Molecules are chosen to fill series, and some have never been made.", "series": ["Loss of Br from MCpBr3 as a radical, in the gas", "Loss of X from HfCpX3 as a radical, in the gas", "Loss of Br from HfBr3Z as a radical, in the gas", "Loss of Br from HfBrₙCp₄₋ₙ as a radical, in the gas"], "method": {"program": "The DFT code, in Gaussian basis sets, with all electrons and scalar relativity (X2C).", "structures": "Shapes, conformers and spins were searched with the learned potential OrbMol-v2. The lowest few of each spin were then relaxed in PBE0-D3(BJ), which also gave the harmonic vibrations. That used x2c-TZVPPall on C and H, and the energies' basis on other atoms.", "energies": "Single points on those structures, each with a search for lower electronic states, in x2c-TZVPPall (quadruple zeta from K on) with added diffuse functions, and with no counterpoise correction. Open shells are unrestricted, and so is a singlet where that lowers it. Each species has the spin that is lowest in ωB97M-V, which is the main method. ωB97M(2) is a double hybrid. Its second-order term can fail badly for a partly filled d shell, above all in the first row.", "CCSD(T)": "On restricted Hartree–Fock orbitals, in x2c-TZVPPall, plus MP2's change on going to x2c-QZVPPall with added diffuse functions. Hf to Hg instead have cc-pwCVTZ-PP and cc-pwCVQZ-PP, with core potentials. The valence is correlated, with any shells just under it, and the rest is frozen. It isn't extrapolated to a complete basis.", "thermal_terms": "An ideal gas at 1 bar, of rigid rotors with PBE0-D3(BJ)'s unscaled harmonic vibrations. The entropy of modes under about 100 cm⁻¹ is damped by Grimme's formula. Only one conformer counts, so entropies and free energies of floppy molecules are rough. All the methods share these terms, and the spin–orbit shift.", "charges_and_bond_orders": "Intrinsic charges and spin populations come from the DFT code's own form of intrinsic atomic orbitals, and bond orders are Wiberg–Mayer indices in similar orbitals.", "spin_orbit_coupling": "Its shift is that of self-consistent two-component PBE0, in a triple-zeta basis with spin–orbit core potentials on heavy atoms. A light degenerate radical has its first-order lowering instead, and a free F, Cl or Br atom has its hydride's shift plus that lowering (an atom's from the DFT code's built-in PBE atom)."}, "check_against_measurements": "This reaction counts as unchecked, as the check had too few cases like it. On 30 measured transition metals' bond enthalpies (nearly all to F, Cl or methyl, and none of them to Zr or Hf), ωB97M-V is off by a mean of 18 kJ/mol (4.8%), and passes the marks that were set beforehand.", "check_of_the_search": "Of 139 random reactions that were searched again, with 2.5 times the effort and other random starts, 0 of 263 species and 2 of 32 saddles came out over 4 kJ/mol lower. The largest fall in a barrier was 41 kJ/mol (13%). The reaction enthalpies moved by a mean of 0.1 kJ/mol (0.04%). That leaves out 1 whose repeat hadn't ended.", "products_less_reactants": {"enthalpy_at_298_K_kJ_per_mol": {"ωB97M-V": 408.8, "PBE0-D3(BJ)": 414.7, "r²SCAN-D4": 416.8, "ωB97M(2)": 422.7, "CCSD(T)": 421.5}, "agreement": "The 5 values agree on its sign. They span 14 kJ/mol, or 3% of ωB97M-V's.", "its_parts_kJ_per_mol": {"ωB97M-V electronic energy": 427.6, "spin–orbit shift": -15.9, "PBE0-D3(BJ) zero-point energy": -4.1, "heating to 298 K": 1.2}, "PBE0-D3(BJ)_entropy_at_298_K_J_per_mol_K": 137, "ωB97M-V_Gibbs_energy_at_1_bar_kJ_per_mol": {"298 K": 368, "500 K": 340, "700 K": 312}, "D3(BJ)_dispersion's_part_of_PBE0's_value_kJ_per_mol": 13.6}, "the_broken_bond_in_PBE0-D3(BJ)": {"ligand": "Br", "distances_Å": {"Hf–Br": 2.489}, "bond_order": 1.05, "relaxed_force_constant_N_per_m": 192, "ligand's_intrinsic_charge_e": -0.3, "ligand's_Bader_charge_e": -0.61, "electronic_energy_to_part_the_unrelaxed_fragments_kJ_per_mol": 468, "their_relaxation_afterwards_kJ_per_mol": {"the rest": -35, "the ligand": 0}}, "ceilings_on_the_rate": {"method": "A rough ceiling, as no path was searched: the equilibrium constant, times the rate at which the two products would rejoin if every collision of hard spheres 5 Å across did so, and at most kT/h. A barrier to rejoining, a change of spin or the need to line up makes the real rate lower, perhaps by powers of ten. It's the forward rate alone, in the high-pressure limit, so a small molecule at a reactor's pressure can be far slower, and a surface far faster. The rates aren't checked against measurements, and an error of 10 kJ/mol changes one 8-fold at 300 °C. The methods share their entropies, whose error can be tenfold too, and isn't in the spread.", "200 °C": {"log10_of_the_rate_per_s": {"ωB97M-V": -28.3, "PBE0-D3(BJ)": -28.9, "r²SCAN-D4": -29.1, "ωB97M(2)": -29.8, "CCSD(T)": -29.7}, "spread_across_methods_in_powers_of_ten": 1.5, "in_ωB97M-V": {"set_by": "the products' parting", "ΔH_kJ_per_mol": 408, "log10_of_the_prefactor_of_exp(−ΔH/RT)_per_s": 16.8}}, "300 °C": {"log10_of_the_rate_per_s": {"ωB97M-V": -20.4, "PBE0-D3(BJ)": -20.9, "r²SCAN-D4": -21.1, "ωB97M(2)": -21.7, "CCSD(T)": -21.6}, "spread_across_methods_in_powers_of_ten": 1.3, "in_ωB97M-V": {"set_by": "the products' parting", "ΔH_kJ_per_mol": 408, "log10_of_the_prefactor_of_exp(−ΔH/RT)_per_s": 16.8}}, "400 °C": {"log10_of_the_rate_per_s": {"ωB97M-V": -14.9, "PBE0-D3(BJ)": -15.3, "r²SCAN-D4": -15.5, "ωB97M(2)": -16.0, "CCSD(T)": -15.9}, "spread_across_methods_in_powers_of_ten": 1.1, "in_ωB97M-V": {"set_by": "the products' parting", "ΔH_kJ_per_mol": 408, "log10_of_the_prefactor_of_exp(−ΔH/RT)_per_s": 16.8}}}, "species": [{"species": "HfCpBr3", "name": "tribromo(cyclopentadienyl)hafnium", "formula": "C5H5Br3Hf", "spin": "singlet", "starts_relaxed": {"by the learned potential": 24, "by DFT, until clearly higher": 1}, "in_PBE0-D3(BJ)": {"bonds_to_the_centre": [{"ligand": "Cp", "count": 1, "binds": "by 5 of its 5 possible donor atoms", "distances_Å": {"Hf–C": [2.468, 2.468, 2.475, 2.475, 2.477]}, "sum_of_those_bonds'_orders": 1.3, "ligand's_intrinsic_charge_e": -0.19}, {"ligand": "Br", "count": 3, "distances_Å": {"Hf–Br": 2.489}, "bond_order": 1.05, "relaxed_force_constant_N_per_m": 192, "ligand's_intrinsic_charge_e": -0.3}], "angles_degrees": {"Br–Hf–Br": [105], "Br–Hf–Cp": [113, 114]}, "centre's_charge_e": {"intrinsic": 1.11, "Bader": 2.24}, "dipole_moment_D": 4.04, "highest_filled_level_eV": -7.74, "orbital_gap_eV": 5.85, "zero_point_energy_kJ_per_mol": 229.1, "entropy_at_298_K_J_per_mol_K": 467, "strongest_harmonic_infrared_bands_[cm⁻¹,km/mol]": [[234, 11], [244, 74], [310, 18], [844, 167], [1045, 24]], "atoms_Å": "Hf 0.000 0.000 0.000; C -1.828 -0.024 -1.668; C -1.186 1.231 -1.781; C -1.414 1.947 -0.587; C -2.178 1.129 0.272; C -2.440 -0.087 -0.401; H -1.820 -0.806 -2.411; H -0.604 1.569 -2.625; H -1.038 2.931 -0.357; H -2.488 1.376 1.276; H -2.986 -0.926 0.001; Br 1.313 -1.338 -1.636; Br 1.602 1.696 0.868; Br -0.410 -1.529 1.919"}}, {"species": "HfCpBr2", "name": "dibromo(cyclopentadienyl)hafnium", "formula": "C5H5Br2Hf", "spin": "doublet", "⟨S²⟩_in_ωB97M-V": 0.752, "starts_relaxed": {"by the learned potential": 24, "by DFT, until clearly higher": 1}, "in_PBE0-D3(BJ)": {"bonds_to_the_centre": [{"ligand": "Cp", "count": 1, "binds": "by 5 of its 5 possible donor atoms", "distances_Å": {"Hf–C": [2.422, 2.429, 2.432, 2.48, 2.481]}, "sum_of_those_bonds'_orders": 1.4, "ligand's_intrinsic_charge_e": -0.27}, {"ligand": "Br", "count": 2, "distances_Å": {"Hf–Br": 2.489}, "bond_order": 1.03, "relaxed_force_constant_N_per_m": 190, "ligand's_intrinsic_charge_e": -0.34}], "angles_degrees": {"Br–Hf–Br": [117], "Br–Hf–Cp": [120, 124]}, "centre's_charge_e": {"intrinsic": 0.93, "Bader": 1.83}, "centre's_intrinsic_spin_population": 0.99, "dipole_moment_D": 3.36, "highest_filled_level_eV": -5.18, "orbital_gap_eV": 3.21, "zero_point_energy_kJ_per_mol": 225.0, "entropy_at_298_K_J_per_mol_K": 429, "strongest_harmonic_infrared_bands_[cm⁻¹,km/mol]": [[250, 38], [817, 71], [837, 47], [911, 12], [1036, 29]], "atoms_Å": "Hf 0.000 0.000 0.000; C -0.663 -0.300 -2.310; C 0.150 0.859 -2.270; C -0.557 1.854 -1.552; C -1.780 1.307 -1.129; C -1.847 -0.035 -1.577; H -0.405 -1.238 -2.777; H 1.115 0.979 -2.737; H -0.196 2.845 -1.324; H -2.518 1.806 -0.520; H -2.671 -0.714 -1.428; Br 0.044 1.405 2.054; Br 1.084 -2.231 0.156"}}, {"species": "Br", "name": "bromine atom", "formula": "Br", "smiles": "[Br]", "spin": "doublet", "⟨S²⟩_in_ωB97M-V": 0.752}], "run_times": ["search over shapes, conformers and spins, with the learned potential OrbMol-v2, 2 runs (13 to 14 atoms): 71 to 79 s each on 4 vCPUs (AMD EPYC).", "PBE0-D3(BJ) relaxations and vibrations, in the DFT code, 2 runs (13 to 14 atoms): 1,393 to 1,493 s each on 8 vCPUs (AMD EPYC).", "single points in four functionals, with PBE0's charges and bond orders, in the DFT code, 2 runs (13 to 14 atoms): 243 to 599 s each on 8 vCPUs (AMD EPYC).", "PBE0-D3(BJ) relaxations and vibrations, in the DFT code (1 atoms): 7 s on 4 vCPUs (Intel Xeon).", "single points in four functionals, with PBE0's charges and bond orders, in the DFT code (1 atoms): 12 s on 4 vCPUs (Intel Xeon).", "PBE0 single points without and with spin–orbit coupling, in the DFT code, 2 runs (13 to 14 atoms): 45 to 175 s each on 8 vCPUs (AMD EPYC).", "CCSD(T) in a triple-zeta basis, and MP2 in a quadruple-zeta one, in the DFT code, 2 runs (13 to 14 atoms): 30 to 73 s each on one H200.", "PBE0 single points without and with spin–orbit coupling, in the DFT code (2 atoms): 3 s on 4 vCPUs (AMD EPYC).", "CCSD(T) in a triple-zeta basis, and MP2 in a quadruple-zeta one, in the DFT code (1 atoms): 4 s on 4 vCPUs (AMD EPYC).", "PBE0-D3(BJ) single points of the two unrelaxed fragments, in the DFT code (13 atoms): 42 s on 8 vCPUs (AMD EPYC)."]}